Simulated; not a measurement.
{"formula": "Ni", "space_group": "Fm-3m", "property": "sound speeds, the Debye temperature, and rough estimates of the thermal conductivity", "method": {"name": "Christoffel's equation for sound, starting from the crystal as relaxed in RPBE", "program": "dft", "run_in": "RPBE", "by_quantity": ["Debye temperature, longitudinal speed of sound, transverse speed of sound: RPBE, from the elastic constants"], "in_general": "The elastic constants, from strained cells in the ground state's own method, give the speeds and the Debye temperature. Cahill's model gives the conductivity of a glass, and Slack's formula a rough one for the crystal, with no scattering calculated and the anharmonicity guessed from Poisson's ratio. In our test on 51 measured crystals, with r²SCAN's elastic constants, Slack's was typically off by a factor of 2.6, either way. The ground state's own program gives the stresses. Our own scripts fit the elastic constants to them, and apply the published formulas."}, "values": {"longitudinal_sound_speed_of_a_polycrystal_in_km/s": 5.87, "shear_sound_speed_of_a_polycrystal_in_km/s": 3.21, "Debye_mean_of_the_sound_speeds_in_km/s": 3.55, "highest_sound_speed_in_any_direction_in_km/s": 6.28, "lowest_sound_speed_in_any_direction_in_km/s": 2.55, "acoustic_impedance_of_a_polycrystal_in_MRayl": 51.0, "Debye_temperature_from_the_elastic_constants_in_K": 472, "least_lattice_thermal_conductivity_at_300_K_by_Cahill's_model_in_W/(m_K)": 1.16, "lattice_thermal_conductivity_at_300_K_by_Slack's_formula_in_W/(m_K)": null}, "structure": {"cell": {"a": 3.553}, "sites": [["Ni", "4a", 0, 0, 0]], "relaxed_in": "RPBE", "starting_structure": "a measured one from the Crystallography Open Database"}, "notes_on_the_results": {"notes": ["Sound, from the elastic constants by the DFT code's RPBE: in a polycrystal 5.87 km/s lengthwise and 3.21 in shear, from a bulk modulus of 180 GPa, a shear modulus of 89.8 GPa and a density of 8.69 g/cm³. Its acoustic impedance is 51.0 MRayl.", "The three waves' speeds in km/s are 5.41, 3.75 and 3.75 along a. Over all directions they range from 2.55 to 6.28.", "Debye temperature: 472 K, from a mean speed of 3.55 km/s, which is over the single crystal's directions and weights the slowest waves most.", "Cahill's model gives 1.16 W/(m K) at 300 K for the conductivity that its lattice would have as a glass, which is roughly the least that it could have.", "In RPBE it is a metal, whose electrons carry and scatter heat, so Slack's estimate is left out."]}, "run_times": {"this_calculation": ["RPBE relaxation in a fixed cell for the elastic constants, 2 runs (1 atom, 32×32×32 k-mesh, spin-polarised, 1 step): 21 to 31 s each on 16 vCPUs.", "RPBE relaxation in a fixed cell for the elastic constants (1 atom, 32×32×32 k-mesh, spin-polarised, 1 step): 6 s on 4 vCPUs (AMD EPYC).", "Together these used 14 vCPU-minutes."]}}